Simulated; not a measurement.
{"formula": "AgCuAl2Se4", "space_group": "I-42m", "property": "dielectric response", "method": {"name": "r²SCAN perturbation theory, at 0 K", "program": "dft"}, "notes": ["In our tests on crystals that have gaps under 1.5 eV and no Pb or Bi, the electronic permittivity was up to 40% off.", "Our six compounds of Cu had electronic permittivities 15 to 38% too high.", "The indices and the reflectance, at normal incidence, hold well below the gap and above the vibrations, and the polarisability is by Clausius and Mossotti's relation. A single permittivity is a mean over directions, and the single index and the reflectance follow from the mean electronic permittivity. The principal indices are listed lowest first, and the birefringence is their spread.", "Tensors have x along a and y in the plane of a and b, and a Born tensor is that of the atom at its site's listed position, with a row for each direction of the field.", "The listed frequencies are harmonic, at Γ and transverse, with each degenerate set given once. Stability away from Γ wasn't calculated.", "The static permittivity is for a cell that keeps its shape, so it leaves out any part from a piezoelectric strain.", "The remaining notes are on the crystal's structure and ground state.", "r²SCAN puts Cu's and Ag's filled d levels too high, so such a compound's gap is typically 0.6 to 1.1 eV too narrow, and can close."], "caution": "Some of these results are doubtful; see the notes after them.", "structure": {"cell": {"a": 5.595, "c": 11.775}, "sites": [["Ag", "2a", 0, 0, 0], ["Cu", "2b", 0, 0, 0.5], ["Al", "4d", 0, 0.5, 0.25], ["Se", "8i", 0.2346, 0.2346, 0.368]], "relaxed_in": "r²SCAN", "starting_structure": "a calculated one from the Alexandria database"}, "values": {"static_permittivity": 8.72, "electronic_permittivity": 6.61, "ionic_permittivity": 2.11, "refractive_index": 2.57, "principal_refractive_indices": [2.548, 2.548, 2.618], "birefringence": 0.07, "reflectance_below_the_gap": 0.194, "electronic_polarisability_Å3_per_formula_unit": 28.7, "static_permittivity_tensor": [[8.93, 0, 0], [0, 8.93, 0], [0, 0, 8.31]], "electronic_permittivity_tensor": [[6.49, 0, 0], [0, 6.49, 0], [0, 0, 6.85]], "born_charges_e": [{"site": "Ag", "mean": 1.03, "tensor": [[0.99, 0, 0], [0, 0.99, 0], [0, 0, 1.1]]}, {"site": "Cu", "mean": 0.92, "tensor": [[0.87, 0, 0], [0, 0.87, 0], [0, 0, 1.03]]}, {"site": "Al", "mean": 2.54, "tensor": [[2.74, -0.03, 0], [0.03, 2.74, 0], [0, 0, 2.13]]}, {"site": "Se", "mean": -1.76, "tensor": [[-1.83, 0.62, 0], [0.62, -1.83, 0], [-0.04, -0.04, -1.6]]}], "infrared_active_frequencies_cm-1": [55, 57, 84, 147, 163, 172, 209, 315, 343, 385], "permittivity_that_each_adds": [0.0, 0.0, 0.0, 0.22, 0.19, 0.16, 0.0, 1.28, 0.0, 0.27], "other_optical_frequencies_cm-1": [117, 167, 195, 196, 308], "highest_polar_longitudinal_frequency_cm-1": 407}, "ground_state": {"method": "r²SCAN", "program": "dft", "energy_above_hull_meV_per_atom": 34, "magnetic_order": "none"}, "notes_on_the_results": {"notes": ["The k-mesh may be coarse for the vibrations. It wasn't refined further, since a small error in their forces would change the static permittivity by under 4%.", "The least direct gap is only 1.09 eV in r²SCAN, whose gaps are usually too narrow, so the electronic permittivity and the figures that follow from it may be too large. In our tests r²SCAN's ε∞ was 7% above measurement in GaAs, but 29% in Cu₂O, whose band edge has d states.", "Of the 2.11 that the ions add to the mean permittivity, 1.28 comes from the vibration at 315 cm⁻¹ (kinetic energy 74% Al and 26% Se), 0.27 from that at 385 cm⁻¹ (87% Al and 13% Se) and 0.22 from that at 147 cm⁻¹ (39% Cu, 33% Se and 26% Ag). The polar vibrations' mean frequency, weighted by what each adds and taken over inverse squares, is 238 cm⁻¹.", "The lowest optical vibration's kinetic energy is 46% Ag, 41% Se and 12% Al, and the highest one's 87% Al and 13% Se."], "on_the_method": {"known_error": "In our tests against measurements, in r²SCAN, electronic permittivities over 5, in transition metals' compounds, were typically 16% too high (12 crystals), and static ones under 20 in those compounds were 13% off (10, mostly measured at room temperature)."}}, "run_times": {"this_property": ["r²SCAN DFPT Γ-point phonons, permittivity and Born charges with their ground state (8 atoms, 147 k-points, 8×8×8 k-mesh for the density and further k-points of its own for the field's response): 3.2 min on 4 vCPUs (Intel Xeon 6975P-C)."]}}